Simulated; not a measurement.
{"formula": "Nb12RhAu3", "space_group": "Pmmm", "property": "optical response and colour of a metal", "method": {"name": "r²SCAN", "program": "dft", "known_error": "In our tests on 21 metals, its reflectance near 633 nm missed the measured one by 4 percentage points in the median, but by 19 to 28 in copper, TiN and AuAl₂, and in an earlier test by 38 in VN."}, "notes": ["The spectrum is that of independent particles, without local fields or spin–orbit coupling. The free electrons' damping isn't calculated, but taken as 0.1 eV. The transitions between bands are smeared by 0.1 eV, and their lifetimes, which would smooth peaks and dips, are left out.", "A reflectance is a flat surface's at normal incidence, and the colour is that of its mirror reflection in daylight. They and ε are means over polarisations. The film is free-standing and has that mean ε, and the sunlight is AM1.5G. The sphere is far smaller than the wavelength, and a value for a range is a mean over photon energy.", "The lowest plasmon is taken as the first energy at which ε₁ rises through zero with an ε₂ under 2, or under 5 if that zero is sharp. The strongest peak of energy loss can lie far higher. Over 8 eV ε₁ often grazes zero, so the plasmon can be many eV wide, and another zero could have counted. Its energy hasn't been tested against measurement."], "structure": {"cell": {"a": 5.195, "b": 5.201, "c": 10.41}, "sites": [["Nb", "2i", 0.255, 0, 0], ["Nb", "2j", 0.25, 0, 0.5], ["Nb", "2r", 0, 0.5, 0.1209], ["Nb", "2r", 0, 0.5, 0.3735], ["Nb", "4v", 0.5, 0.2535, 0.2467], ["Rh", "1f", 0.5, 0.5, 0], ["Au", "1h", 0.5, 0.5, 0.5], ["Au", "2q", 0, 0, 0.249]], "relaxed_in": "r²SCAN", "starting_structure": "a guess, made by putting other elements into another crystal's structure, and relaxing or resizing it with learned potentials"}, "values": {"unscreened_plasma_energy_of_free_electrons_eV": 2.68, "least_unscreened_plasma_energy_over_polarisations_eV": 2.58, "polarisation_of_plasmon_and_onset": "none, as they are those of the mean ε", "lowest_plasmon_eV": 15.4, "interband_onset_eV": null, "reflectance_percent": {"450 nm": 66, "550 nm": 65, "633 nm": 65, "650 nm": 66}, "permittivity_at_633_nm": {"ε1": -7.0, "ε2": 33}, "interband_ε2": {"0.5 eV": 133, "0.75 eV": 92, "1 eV": 66, "1.25 eV": 50, "1.5 eV": 44, "2 eV": 33, "3 eV": 16, "5 eV": 9.7}, "plasmonic_quality_−ε1/ε2_at_633_nm": 0.21, "colour_CIELAB": {"L*": 85, "a*": -1, "b*": -1, "C*": 1}, "sunlight_absorbed_by_an_opaque_piece_percent": 32, "daylight_through_a_10_nm_film_percent": 12, "width_of_hyperbolic_range_eV": 0.0, "absorption_of_a_small_sphere_in_water_um2_per_um3": {"400 to 700 nm": 10, "700 to 1350 nm": 3.0}, "mean_interband_ε2_from_800_to_2500_nm": 72}, "ground_state": {"method": "r²SCAN", "program": "dft", "energy_above_hull_meV_per_atom": 4, "magnetic_order": "none"}, "notes_on_the_results": {"notes": ["The free electrons' plasma energy is 2.68 eV (2.7 along a, 2.7 along b and 2.6 along c). With the transitions between bands, the lowest plasmon lies at 15.40 eV, where the mean ε₁ rises through zero and ε₂, with the free electrons' part, is 1.6.", "The mean ε₂ of the transitions between bands is already over 1 at 0.3 eV, the lowest energy that is looked at, so no onset is given. A clear window, in which it stays under 1 just above the plasmon, is looked for only where the plasmon lies under 5 eV.", "The absorption of a small sphere of it in water has no strong, clear peak between 0.5 and 5 eV, but rises to 54 μm² per μm³ by 5 eV. The sphere's plasmon needs ε₁ near −3.5 and a small ε₂."]}, "run_times": {"this_property": ["r²SCAN single point with independent-particle optics (16 atoms, 216 k-points, 265 bands, k·p interpolation between the k-points): 5.3 min on 4 vCPUs (AMD EPYC)."]}}